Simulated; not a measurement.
{"formula": "Na3Mg2TcO6", "space_group": "C2/m", "property": "refractive index and optical absorption", "method": {"name": "r²SCAN by independent particles, moved to HSE06's gap, without excitons, local fields, phonons or spin–orbit coupling", "program": "dft", "known_error": "We have no test on magnets, and in our tests on 54 other crystals with direct gaps over 1.2 eV, it missed the refractive index measured below the gap by 3% on average."}, "notes": ["The onsets share the error of HSE06's gap. In our one test on a magnet of a 4d or 5d metal HSE06's gap was about 2 eV wider than the measured one, and in 44 magnetic insulators of 3d metals it missed by 0.7 eV on average.", "Coordinates of k are in the reciprocal axes of the conventional cell.", "The remaining notes are on the crystal's structure and ground state.", "r²SCAN can choose the wrong magnetic order, or give one to a crystal that really has none."], "caution": "Some of these results are doubtful; see the notes after them.", "structure": {"cell": {"a": 5.257, "b": 9.167, "c": 5.605, "beta": 108.27}, "sites": [["Na", "2a", 0, 0, 0], ["Na", "4g", 0, 0.3292, 0], ["Mg", "4h", 0, 0.1681, 0.5], ["Tc", "2d", 0, 0.5, 0.5], ["O", "4i", 0.2543, 0, 0.7003], ["O", "8j", 0.2265, 0.3411, 0.7042]], "relaxed_in": "r²SCAN", "starting_structure": "a calculated one from the Alexandria database"}, "values": {"refractive_index_at_long_wavelengths": 2.25, "electronic_permittivity": 5.12, "refractive_index_at_589_nm": 1.63, "refractive_index_at_589_nm_by_polarisation": {"at 28° from a": 2.4, "at 31° from b": 1.04, "at 24° from c": 1.45}, "birefringence_at_long_wavelengths": 0.491, "birefringence_at_589_nm": 1.366, "abbe_number": null, "onset_of_direct_absorption_at_1_per_μm_eV": 1.62, "onset_above_band_gap_eV": 0.03, "onset_of_direct_absorption_at_10_per_μm_eV": 1.67, "direct_absorption_at_589_nm_per_μm": 30, "efficiency_of_an_ideal_solar_cell_0.5_μm_thick_by_direct_absorption_percent": 20.3}, "ground_state": {"method": "r²SCAN", "program": "dft", "energy_above_hull_meV_per_atom": 1, "magnetic_order": "ferromagnetic"}, "notes_on_the_results": {"notes": ["Every transition is moved up by 1.38 eV, which makes the least direct gap 1.62 eV, as in HSE06. The band gap in HSE06 is 1.58 eV, and without phonons nothing is absorbed between the two.", "The transition across r²SCAN's least direct gap, at a point near k = (0.18, 0.78, 0.37), is weak: its Kane energy 2|p|²/m is 0.03 eV, as a mean over polarisations. No transition at that point up to 3.0 eV higher has a mean Kane energy of 1 eV. But absorption is strong just above that gap, so the transition across the least direct gap doesn't describe the edge.", "The polarisations' onsets lie close together: their spread, from where one reaches 1 per μm to where all do, is 0.03 eV.", "Up to 9 eV, the mean ε₂, smoothed by 0.1 eV, has 5 peaks, of which the lowest in energy and the most prominent are 8.6 at 1.8 eV, 2.6 at 4.5 eV, 4.3 at 5.2 eV and 5.4 at 8.0 eV.", "Light of 589 nm lies above the direct gap, so the index there is the real part of a complex one, which we haven't tested and which can change fast with the wavelength. The mean index doesn't rise from 656 nm to 486, where it is 2.16 and 1.49, so it has no Abbe number.", "The mean indices, the absorption, its onsets and the efficiency are from n and k averaged over the three principal polarisations, whose permittivities are the eigenvalues of the complex tensor. The electronic permittivity is the mean of those eigenvalues in the static limit, and so needn't be the mean index squared. At 589 nm the three polarisations have indices of 1.05, 1.42 and 2.41, and coefficients 4πk/λ of 9.9, 7.0 and 75 per μm. The principal polarisations aren't all linear here, so their indices differ from those of linear ones, which give the birefringence. Where the polarisations differ much, a real film or powder can be far from their mean, depending on its grains' size and orientation. Strong transitions at lower photon energies push at least one polarisation's ε₁ near or below zero there. Local fields and those transitions' lifetimes would move and weaken that resonance, so the values at this wavelength are only rough.", "Sunlight (AM1.5G) offers 26.1 mA/cm² above the band gap of 1.58 eV, of which a film 500 nm thick on a mirror, with no reflection at its front, absorbs 17.3. With only the radiative loss of a perfect absorber with that gap, a film's efficiency would be 20.3%. That is as uncertain as the absorption near the edge.", "At photon energies where a polarisation has a negative ε₁ and an ε₂ under 0.05, it reflects light and hardly absorbs it, so its k counts as zero in the absorption, the onsets and the efficiency. That holds for a uniform film, and for these smeared lines, which have no far tails. Lines with tails could absorb much of that light, and so could a film of very fine grains, unless all three ε₁ are negative. Counting that k would raise the efficiency from 20.3 to 22.2%.", "The shift exceeds the gap that it corrects, so the strength of the absorption near the edge is uncertain. Where that absorption is strong, the index is uncertain too, even at long wavelengths. In a magnet one shift for all transitions is crude, and those within an ion's own shell, which colour many such crystals, are missing. Its magnetic order, with its orbitals, has less symmetry than the given structure, and so adds to any difference between polarisations. Domains, or warmth, would average that part out.", "HSE06 can hold up moments and open a false gap in a compound of a 4d or 5d metal that is really a metal, as many ruthenates and molybdates are.", "The remaining notes are on the crystal's structure and ground state.", "A distortion to a lower symmetry strains the crystal by up to 0.6% and shifts atoms by up to 0.03 Å, which is averaged out in the structure that is given.", "Without a U, the gap in r²SCAN of a compound with moments on an open d shell can be several times too narrow."]}, "run_times": {"this_property": ["HSE06 single point with band energies (12 atoms, 4×4×4 k-mesh, bands at 6 k-points, spin-polarised): 57 s on 16 vCPUs (Intel Xeon).", "r²SCAN single point with independent-particle optics (12 atoms, 7×7×7 k-mesh, 86 bands, k·p interpolation between the k-points, spin-polarised): 60 s on 16 vCPUs (Intel Xeon).", "r²SCAN single point with independent-particle optics (12 atoms, 7×7×7 k-mesh, 1 k-point for the optics, 20 empty bands, spin-polarised): 66 s on 16 vCPUs (Intel Xeon).", "Together these used 49 vCPU-minutes."]}}